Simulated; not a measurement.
{"formula": "ScMg", "space_group": "Pmmn", "property": "relaxed structure and formation energy", "method": {"name": "r²SCAN", "program": "our DFT code", "known_error": "On alloys and other crystals with few anions or none in our tests, it missed measured formation enthalpies by 0.05 eV per atom and volumes by 1.5% on average. Its competing phases and elements may have used any of our builds. Put on one zero, their energies agreed within 0.13 meV per atom in nine of ten, but about one magnetic run in fifty ended in another state."}, "notes": ["A learned potential took the relaxation's first steps, and DFT finished it. No distortion of lower symmetry was looked for, except any that an order of spins or orbitals brings, so the crystal may be unstable against one.", "The hull is built from a list of measured and predicted phases of these elements, in the same method. Most of those were relaxed by a learned potential and then loosely by DFT, which in a few left the potential's cell as it was.", "In our tests the cohesive energies of 22 transition metals missed by 0.4 eV per atom on average, and a compound carries its elements' errors in proportion.", "The states at the Fermi level are averaged over about 0.1 eV.", "A label such as Sc1 counts that element's sites, in the structure's order.", "The formation energy is relative to hcp Sc (ferromagnetic in r²SCAN, unlike the real metal; the moments lower that metal by about 40 meV per Sc atom) and hcp Mg."], "caution": "Some of these results are doubtful; see the notes after them.", "values": {"formation_energy_eV_per_atom": -0.025, "energy_above_hull_meV_per_atom": 14, "cohesive_energy_eV_per_atom": 2.89, "band_gap_eV": 0.0, "states_at_fermi_level_per_eV_per_atom": 0.99, "unenhanced_sommerfeld_coefficient_mJ_per_K2_per_mol_of_atoms": 2.34, "density_g_per_cm3": 2.44, "volume_Å3_per_atom": 23.6, "magnetic_order": "ferromagnetic", "kind_of_order_is_decided_in_this_method": false, "net_moment_μB_per_formula_unit": 0.25, "dimensions_of_bonding": 3, "is_polar": false, "nearest_neighbours_Å": {"Mg–Mg": 3.08, "Sc–Mg": 3.15}, "neighbours": {"Sc1": "2 Mg at 3.17 Å and 10 Sc (4 at 3.18, 4 at 3.28 and 2 at 3.41 Å) [anticuboctahedron]", "Sc2": "6 Mg (4 at 3.15 and 2 at 3.22 Å) and 6 Sc (4 at 3.28 and 2 at 3.41 Å) [anticuboctahedron]", "Mg1": "10 Mg at 3.08 to 3.41 Å and 2 Sc at 3.22 Å [anticuboctahedron]", "Mg2": "6 Mg (2 at 3.08, 2 at 3.32 and 2 at 3.41 Å) and 6 Sc (4 at 3.15 and 2 at 3.17 Å) [anticuboctahedron]"}, "lowest_mixture_of_other_formulas": [{"formula": "Sc11Mg13", "space_group": "Cmmm", "share_of_atoms": 0.632, "formation_energy_eV_per_atom": -0.036, "structure_is_by_analogy": true}, {"formula": "Sc4Mg3", "space_group": "I4/mmm", "share_of_atoms": 0.368, "formation_energy_eV_per_atom": -0.036, "structure_is_from": "Alexandria"}], "energy_above_that_mixture_meV_per_atom": 12}, "structure": {"origin_choice": 2, "cell": {"a": 3.405, "b": 5.145, "c": 10.777}, "sites": [["Sc", "2a", 0.25, 0.25, 0.0355], ["Sc", "2b", 0.25, 0.75, 0.2242], ["Mg", "2a", 0.25, 0.25, 0.5219], ["Mg", "2b", 0.25, 0.75, 0.7163]], "relaxed_in": "r²SCAN", "before_relaxation": {"source": "a calculated one from the Open Quantum Materials Database", "space_group": "Pmmn", "origin_choice": 2, "cell": {"a": 3.299, "b": 5.098, "c": 10.932}, "sites": [["Sc", "2a", 0.25, 0.25, 0.0405], ["Sc", "2b", 0.25, 0.75, 0.2171], ["Mg", "2a", 0.25, 0.25, 0.5333], ["Mg", "2b", 0.25, 0.75, 0.7082]]}}, "repeats": [{"of": "relaxation and ground state", "report": ["VASP relaxed ScMg again in r²SCAN, from our DFT code's structure but with its own starting spins, with VASP's own PAW files and energies of the elements. Our DFT code's values are in brackets.", "It has space group Pmmn, with a = 3.412 Å (3.405 Å), b = 5.129 Å (5.145 Å), c = 10.761 Å (10.777 Å), and no atom shifted by more than 0.011 Å within the cell.", "Formation energy: −0.025 eV per atom (−0.025).", "Volume: 23.54 Å³ per atom (23.60).", "Gap: 0.00 eV (0.00).", "Net moment: 0.15 μB per formula unit (0.25).", "Largest site moment: 0.12 μB (0.19).", "Magnetism: undecided, since the lowest states are too close to rank with confidence. The results here are for one of them, which is ferromagnetic, with a net moment of 0.15 μB per formula unit (μ₀M = 0.038 T). The moments within atomic spheres, whose radii are about 0.4 of each atom's shortest bond and so grow with it, are Sc1 0.05, Sc2 0.12 μB. DFT often gives a metal weak moments that the real one lacks, so these may not be real.", "No state is clearly lower than this one, of those found from eight collinear starts. On the structure relaxed from parallel spins, rougher runs with fewer k-points give the states these energies in meV per magnetic atom: parallel (0.2 μB on Sc), 0; no moments, +3.7. With each relaxed and with the full k-points, the best other state lies 0.3 meV per magnetic atom higher. One rougher run, whose opposed spins are slight within the atomic spheres, ended 1.2 meV per magnetic atom below parallel spins, and isn't counted among the other states. The atoms that count as magnetic here are half of the Sc."], "run_times": {"this_calculation": ["The learned potential PET-OMat, finite-difference Hessian to precondition DFT's relaxation, 3 runs (8 atoms): 6 to 11 s each on 4 vCPUs, summing to 24 s."]}}], "notes_on_the_results": {"notes": ["The crystal lies 14 meV per atom above another structure of this formula, one from the Materials Project in space group Pm-3m. That structure has a formation energy of −0.039 eV per atom and 23.3 Å³ per atom, and is listed with 2 atoms in its primitive cell. On its own mesh of k-points, that structure's gap is zero in r²SCAN. The Materials Project or the COD lists a sample in that space group.", "The magnetic order is undecided, since the lowest states are too close to rank with confidence. DFT often gives a metal weak moments that the real one lacks, so this one's may not be real."]}, "run_times": {"relaxation_and_ground_state": ["The learned potential PET-MAD, first guess at the structure, which DFT may not use (8 atoms): 10 s on 4 vCPUs (AMD EPYC).", "Our DFT code, r²SCAN single point, 15 runs (8 atoms): from 11 s (192 k-points, light settings) to 55 s (180 k-points, spin-polarised, light settings) on 4 vCPUs (Intel Xeon), summing to 6.6 min.", "Our DFT code, r²SCAN single point, 11 runs (spin-polarised): from 9 s (16 atoms, 80 k-points, light settings) to 77 s (16 atoms, 90 k-points, light settings) on 16 vCPUs, summing to 4.8 min.", "Our DFT code, r²SCAN relaxation, 4 runs (8 atoms): from 11 s (216 k-points, 4 steps) to 30 s (216 k-points, spin-polarised, 9 steps) on 16 vCPUs, summing to 93 s.", "Our DFT code, r²SCAN single point with band energies (8 atoms, 462 k-points, bands at 234 k-points, spin-polarised): 18 s on 16 vCPUs (AMD EPYC).", "Together these used 2.2 vCPU-hours."]}}